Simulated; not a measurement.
{"formula": "Sr3Ga8", "space_group": "Immm", "property": "plasma frequency and Fermi velocity", "method": {"name": "r²SCAN", "program": "The DFT code and BoltzTraP2 26.3.1", "known_error": "In our tests on 28 metals, its plasma frequencies missed the measured ones by 13% in the median and were mostly too high, most of all in the magnets Fe and FeSn, at 1.7 and 2.6 times the measured."}, "notes": ["BoltzTraP2 interpolated the bands from 2568 irreducible k-points. The sums over the Fermi surface are at 300 K, without spin–orbit coupling. The plasma frequency is Drude's, unscreened. All electrons are taken to have one mean free path λ, which isn't calculated. Correlations that make electrons heavier are left out."], "structure": {"cell": {"a": 4.34, "b": 4.593, "c": 25.753}, "sites": [["Sr", "2a", 0, 0, 0], ["Sr", "4j", 0.5, 0, 0.1479], ["Ga", "4i", 0, 0, 0.2492], ["Ga", "4i", 0, 0, 0.4512], ["Ga", "4j", 0.5, 0, 0.3065], ["Ga", "4j", 0.5, 0, 0.4045]], "relaxed_in": "r²SCAN", "starting_structure": "a calculated one, made by putting other elements into a structure from the Materials Project or the Crystallography Open Database and relaxing it with the learned potential PET-OMat"}, "values": {"plasma_frequency_eV": 3.69, "rms_fermi_velocity_1e5_m_per_s": 6.29, "resistivity_times_mean_free_path_1e-16_ohm_m2": 24.9, "lowest_plasma_frequency_eV": 1.9, "highest_plasma_frequency_eV": 4.36, "resistivity_times_mean_free_path_along_best_axis_1e-16_ohm_m2": 18.5, "resistivity_times_mean_free_path_along_worst_axis_1e-16_ohm_m2": 77.4}, "ground_state": {"method": "r²SCAN", "program": "dft", "energy_above_hull_meV_per_atom": 3, "magnetic_order": "none"}, "notes_on_the_results": {"notes": ["The plasma frequency is 4.36 eV along a, 4.27 along b and 1.90 along c, with a root mean square of 3.69. On their own k-mesh, these sums have 0.31 states per eV and atom at the Fermi level.", "The resistivity times λ is 18.5 × 10⁻¹⁶ Ω m² along a, 18.7 along b and 77.4 along c, with a harmonic mean of 24.9."]}, "run_times": {"this_property": ["r²SCAN single point with band energies, 9 runs (11 atoms, 200 k-points): from 10 s (bands at 67 k-points) to 81 s (bands at 2,568 k-points) on 16 vCPUs (AMD EPYC), summing to 4.1 min.", "BoltzTraP2, band interpolation and Boltzmann transport, 5 runs (11 atoms, 6 bands): from 3 s (67 irreducible k-points) to 54 s (2,568 irreducible k-points) on 4 vCPUs (AMD EPYC), summing to 80 s.", "Together these used 70 vCPU-minutes."]}}